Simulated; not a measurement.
{"formula": "MgAg5Zn2Ga", "space_group": "Cmc2_1", "property": "plasma frequency and Fermi velocity", "method": {"name": "r²SCAN", "program": "The DFT code and BoltzTraP2 26.3.1", "known_error": "In our tests on 28 metals, its plasma frequencies missed the measured ones by 13% in the median and were mostly too high, most of all in the magnets Fe and FeSn, at 1.7 and 2.6 times the measured."}, "notes": ["BoltzTraP2 interpolated the bands from 905 irreducible k-points. The sums over the Fermi surface are at 300 K, without spin–orbit coupling. The plasma frequency is Drude's, unscreened. All electrons are taken to have one mean free path λ, which isn't calculated. Correlations that make electrons heavier are left out."], "values": {"plasma_frequency_eV": 6.05, "rms_fermi_velocity_1e5_m_per_s": 9.03, "resistivity_times_mean_free_path_1e-16_ohm_m2": 13.3, "lowest_plasma_frequency_eV": 5.78, "highest_plasma_frequency_eV": 6.44, "resistivity_times_mean_free_path_along_best_axis_1e-16_ohm_m2": 12.0, "resistivity_times_mean_free_path_along_worst_axis_1e-16_ohm_m2": 15.1}, "structure": {"cell": {"a": 2.897, "b": 16.12, "c": 13.049}, "sites": [["Mg", "4a", 0, 0.2271, 0], ["Ag", "4a", 0, 0.0293, 0.3082], ["Ag", "4a", 0, 0.0573, 0.0002], ["Ag", "4a", 0, 0.2009, 0.6743], ["Ag", "4a", 0, 0.2069, 0.3238], ["Ag", "4a", 0, 0.4538, 0.1453], ["Zn", "4a", 0, 0.3732, 0.6646], ["Zn", "4a", 0, 0.3781, 0.337], ["Ga", "4a", 0, 0.114, 0.4901]], "relaxed_in": "r²SCAN", "starting_structure": "a calculated one from the Alexandria database"}, "ground_state": {"method": "r²SCAN", "program": "dft", "energy_above_hull_meV_per_atom": 59, "magnetic_order": "none"}, "notes_on_the_results": {"notes": ["The plasma frequency is 6.44 eV along c, 5.92 along a and 5.78 along b, with a root mean square of 6.05. On their own k-mesh, these sums have 0.29 states per eV and atom at the Fermi level.", "The resistivity times λ is 12.0 × 10⁻¹⁶ Ω m² along a, 13.2 along c and 15.1 along b, with a harmonic mean of 13.3."]}, "run_times": {"this_property": ["r²SCAN single point with band energies, 8 runs (18 atoms, 160 k-points): from 45 s (bands at 68 k-points) to 2.5 min (bands at 320 k-points) on 16 vCPUs (Intel Xeon), summing to 13 min.", "BoltzTraP2, band interpolation and Boltzmann transport, 4 runs (18 atoms, 10 bands): from 12 s (142 irreducible k-points) to 27 s (360 irreducible k-points) on 4 vCPUs (AMD EPYC), summing to 69 s.", "Together these used 3.7 vCPU-hours."]}}